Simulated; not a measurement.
{"formula": "KSbBrF3", "space_group": "P-1", "property": "effective masses", "method": {"name": "r²SCAN without spin–orbit coupling or phonons, as the bare bands' conductivity masses, averaged over each edge's carriers at 300 K", "program": "The DFT code and BoltzTraP2 26.3.1", "known_error": "We have no test on bands as narrow as its holes', whose masses depend strongly on the functional, and whose real carriers often hop as small polarons, while in our tests the electrons' masses of 12 semiconductors were 8% off HSE06's."}, "notes": ["A carrier's mass is the harmonic mean over directions.", "The distance to the next band is the least at one k-point, among the states within 0.1 eV of the edge.", "Spin–orbit coupling on its heavy atoms can change the masses markedly.", "Coordinates of k are in the reciprocal axes of the conventional cell.", "The remaining notes are on the crystal's structure and ground state.", "The gap of a halide in r²SCAN is typically 25 to 35% too narrow, by our tests."], "structure": {"cell": {"a": 4.372, "b": 7.451, "c": 8.77, "alpha": 109.24, "beta": 100.47, "gamma": 104.58}, "sites": [["K", "2i", 0.0204, 0.1964, 0.3579], ["Sb", "2i", 0.3037, 0.6686, 0.2112], ["Br", "2i", 0.4344, 0.2688, 0.0791], ["F", "2i", 0.2144, 0.2456, 0.6896], ["F", "2i", 0.2961, 0.6219, 0.421], ["F", "2i", 0.3999, 0.9618, 0.3206]], "relaxed_in": "r²SCAN", "starting_structure": "a calculated one from the Open Quantum Materials Database"}, "values": {"electron_mass_mₑ": 0.9, "electron_masses_by_direction_mₑ": {"at 8° from a": 0.58, "at 14° from the normal to the ac plane": 0.99, "at 13° from the normal to the ab plane": 1.7}, "electron_density_of_states_mass_mₑ": 0.95, "effective_density_of_conduction_states_at_300_K_per_cm3": 2.3e+19, "conduction_bottom_at": "zone-boundary point k = (0, 0.5, −0.5)", "distance_to_the_next_conduction_band_eV": 0.57, "hole_mass_mₑ": 4.5, "hole_masses_by_direction_mₑ": {"at 10° from b": 2.2, "at 5° from a": 5.9, "at 3° from the normal to the ab plane": 30}, "hole_density_of_states_mass_mₑ": 8.8, "effective_density_of_valence_states_at_300_K_per_cm3": 6.6e+20, "valence_top_at": "zone-boundary point k = (0, 0, 0.5)", "distance_to_the_next_valence_band_eV": 0.09}, "ground_state": {"method": "r²SCAN", "program": "dft", "energy_above_hull_meV_per_atom": 0, "magnetic_order": "none"}, "run_times": {"this_property": ["r²SCAN single point with band energies, 5 runs (12 atoms, 48 k-points): from 7 s (bands at 141 k-points) to 13 s (bands at 320 k-points) on 16 vCPUs (AMD EPYC), summing to 49 s.", "BoltzTraP2, band interpolation and Boltzmann transport (12 atoms, 5 bands, 616 irreducible k-points): 11 s on 4 vCPUs (AMD EPYC).", "Together these used 14 vCPU-minutes."]}}